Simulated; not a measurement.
{"formula": "SmB3O6", "space_group": "C2/c", "property": "Seebeck coefficient against doping and temperature", "of": {"carriers": "electrons"}, "method": {"name": "Boltzmann equation at a constant relaxation time, on HSE06's bands without spin–orbit coupling, as our own script fitted them to its levels and r²SCAN's", "program": "Our DFT code and BoltzTraP2 26.3.1", "known_error": "In our only tests with gaps over 1 eV in r²SCAN, on three oxides and TiCoSb, whose gaps reach 2.2 eV, it fell short of all 14 measured coefficients, typically by a third. Those tests were with spin–orbit coupling."}, "notes": ["BoltzTraP2 interpolated the bands from 306 k-points that symmetry leaves distinct, and misses further points near the edges by about 1 meV.", "Each mass is that of one parabolic band with as many electrons and the same conductivity or Seebeck coefficient.", "The values without an axis are for grains of all orientations side by side. In so low a symmetry the axes are the conductivity's principal ones, which are found anew at each doping and temperature.", "While one sign of carrier conducts, the coefficient depends on how the relaxation time changes with energy, and not on its length. The second set of values has scattering in proportion to the density of states, which in doped crystals missed measurements by more, nearly always falling short, and sometimes had the wrong sign.", "Doping only moves the Fermi level in the static crystal's bands, which is crude at 10²¹ per cm³. Phonon drag and polarons are left out, and whether the crystal can be so doped or so heated isn't calculated.", "The remaining notes are on the crystal's structure and ground state.", "A real form can lie above another if it is made at high pressure or temperature. DFT can also misrank two forms, as r²SCAN puts rutile above anatase, and hcp Co above bcc.", "Sm is calculated as trivalent, with its 4f electrons held in the core, so their moment and levels are left out. Its PAW file is pslibrary's, regenerated with an added f projector that was set by agreement with VASP.", "Sm's empty 4f level may really lie below the conduction band, and narrow the gap.", "The gap in r²SCAN is usually too narrow, unless a real 4f level lies inside it."], "caution": "Some of these results are doubtful; see the notes after them.", "values": {"net_doping_per_cm3": [1e+18, 1e+19, 1e+20, 1e+21], "seebeck_coefficient_microvolt_per_K": {"300 K": [-712, -513, -315, -122], "600 K": [-768, -569, -371, -172], "900 K": [-797, -599, -400, -201]}, "seebeck_coefficient_with_scattering_by_density_of_states_microvolt_per_K": {"300 K": [-693, -495, -298, -111], "600 K": [-758, -559, -361, -166], "900 K": [-791, -592, -394, -196]}, "seebeck_coefficient_by_axis_microvolt_per_K": {"best conducting": {"300 K": [-706, -508, -310, -114], "600 K": [-758, -560, -361, -162], "900 K": [-786, -587, -389, -189]}, "second": {"300 K": [-720, -522, -323, -130], "600 K": [-776, -578, -380, -181], "900 K": [-806, -608, -410, -210]}, "third": {"300 K": [-718, -520, -324, -146], "600 K": [-795, -597, -399, -202], "900 K": [-825, -627, -428, -228]}}, "conductivity_over_relaxation_time_1e18_per_ohm_m_s": {"300 K": [0.013, 0.13, 1.2, 12], "600 K": [0.011, 0.11, 1.1, 11], "900 K": [0.01, 0.1, 1.0, 9.9]}, "conductivity_over_relaxation_time_by_axis_1e18_per_ohm_m_s": {"best conducting": {"300 K": [0.022, 0.22, 2.2, 21], "600 K": [0.019, 0.19, 1.9, 18], "900 K": [0.016, 0.16, 1.6, 15]}, "second": {"300 K": [0.013, 0.13, 1.3, 13], "600 K": [0.012, 0.12, 1.2, 12], "900 K": [0.012, 0.12, 1.2, 11]}, "third": {"300 K": [0.0027, 0.027, 0.27, 2.8], "600 K": [0.0029, 0.029, 0.29, 3.0], "900 K": [0.003, 0.03, 0.3, 3.1]}}, "fermi_level_above_the_conduction_band_bottom_eV": {"300 K": [-0.16, -0.1, -0.04, 0.05], "600 K": [-0.36, -0.24, -0.12, 0.02], "900 K": [-0.57, -0.39, -0.21, -0.02]}, "conductivity_mass_in_electron_masses": {"300 K": [2.2, 2.2, 2.3, 2.3], "600 K": [2.5, 2.5, 2.5, 2.6], "900 K": [2.7, 2.7, 2.7, 2.8]}, "seebeck_mass_in_electron_masses": {"300 K": [5.4, 5.4, 5.3, 4.6], "600 K": [4.2, 4.2, 4.1, 3.8], "900 K": [3.5, 3.5, 3.5, 3.2]}, "highest_power_factor_over_relaxation_time_1e10_W_per_m_K2_s": {"300 K": 20, "600 K": 33, "900 K": 40}, "doping_at_that_power_factor_per_cm3": {"300 K": 6e+20, "600 K": 9e+20, "900 K": 1e+21}, "seebeck_coefficient_at_that_power_factor_microvolt_per_K": {"300 K": -169, "600 K": -179, "900 K": -201}, "gap_of_these_bands_eV": 7.45}, "structure": {"cell": {"a": 9.711, "b": 8.047, "c": 6.284, "beta": 126.3}, "sites": [["Sm", "4e", 0, 0.1995, 0.25], ["B", "4e", 0, 0.7796, 0.25], ["B", "8f", 0.2251, 0.4347, 0.0864], ["O", "8f", 0.1051, 0.1104, 0.7092], ["O", "8f", 0.1018, 0.3127, 0.9945], ["O", "8f", 0.2003, 0.4092, 0.503]], "relaxed_in": "r²SCAN", "starting_structure": "a measured one from the Crystallography Open Database"}, "ground_state": {"method": "r²SCAN", "program": "our DFT code", "energy_above_hull_meV_per_atom": 17, "magnetic_order_without_4f_moments": "none"}, "notes_on_the_results": {"notes": ["The bands are r²SCAN's, corrected by a fit to HSE06's own levels at 58 k-points. Near the edges the fit misses a point that is left out of it by about 3 meV, on average.", "The bands have a gap of 7.45 eV, against a gap of 6.29 eV in r²SCAN. The 4f electrons of Sm are held in the core. That leaves out their moments, which would scatter the carriers, and their levels, which may lie in the gap and trap them.", "Within 0.3 eV of their bottom, the conduction bands have minima at the zone-boundary point k = (0.5, 0.5, 0) (2 valleys). Here k is in the reciprocal axes of the conventional cell. Valleys with a barrier of under 15 meV between them count as one.", "These bands leave out spin–orbit coupling, which our DFT code can't give with the PAW files that we made to hold 4f in the core. It would change the coefficient wherever it splits or moves a band's edge. In VASP's r²SCAN, the bands have a gap of 6.27 eV with it, and a gap of 6.29 eV without.", "The highest power factor is sought among the dopings of 10¹⁷ to 10²¹ per cm³ that give the coefficient the carriers' own sign, and leave the Fermi level within 0.5 eV of the gap. At 900 K it is still rising at one of those limits.", "The remaining notes are on the crystal's structure and ground state.", "The crystal lies 17 meV per atom above another structure of this formula, one from the Materials Project in space group Pnma."]}, "run_times": {"this_property": ["Our DFT code, r²SCAN single point with band energies, 3 runs (20 atoms, 45 k-points): from 11 s (bands at 68 k-points) to 16 s (bands at 143 k-points) on 16 vCPUs (Intel Xeon), summing to 38 s.", "Our DFT code, r²SCAN single point with band energies, 2 runs (20 atoms, 45 k-points): 9 s (bands at 4 k-points) and 10 s (bands at 10 k-points) on 4 vCPUs (Intel Xeon).", "Gaussian-process model of a hybrid's correction to the bands, 3 runs: 2 to 3 s each on 4 vCPUs (AMD EPYC), summing to 8 s.", "Our DFT code, HSE06 single point with band energies, 2 runs (20 atoms, 3×3×3 k-mesh, light settings): 1.7 min (bands at 20 k-points) and 2.6 min (bands at 28 k-points) on 16 vCPUs (Intel Xeon).", "BoltzTraP2, band interpolation and Boltzmann transport (20 atoms, 13 bands, 306 irreducible k-points): 6 s on 4 vCPUs (AMD EPYC).", "BoltzTraP2, band interpolation and search for valleys (20 atoms, 13 bands, 306 irreducible k-points): 2 s on 4 vCPUs (AMD EPYC).", "Together these used 81 vCPU-minutes."]}}